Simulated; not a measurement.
{"formula": "LaTe", "space_group": "P6_3/mmc", "property": "relaxed structure and formation energy", "method": {"name": "r²SCAN+rVV10", "program": "dft"}, "notes": ["A learned potential took the relaxation's first steps, and DFT finished it. No distortion of lower symmetry was looked for, except any that an order of spins or orbitals brings, so the crystal may be unstable against one.", "The values with spin–orbit coupling rest on a further run, with no atom moved. All the others leave it out.", "The hull is built from a list of measured and predicted phases of these elements, in the same method. Most of those were relaxed by a learned potential and then loosely by DFT, which in a few left the potential's cell as it was.", "The states at the Fermi level are averaged over about 0.1 eV.", "The formation energy is relative to double hcp La and trigonal Te."], "values": {"formation_energy_eV_per_atom": -1.758, "energy_above_hull_meV_per_atom": 85, "cohesive_energy_eV_per_atom": 5.12, "band_gap_eV": 0.0, "states_at_fermi_level_per_eV_per_atom": 0.63, "unenhanced_sommerfeld_coefficient_mJ_per_K2_per_mol_of_atoms": 1.48, "density_g_per_cm3": 6.42, "volume_Å3_per_atom": 34.49, "magnetic_order": "none", "formation_energy_with_spin_orbit_eV_per_atom": -1.752, "band_gap_with_spin_orbit_eV": 0.0, "states_at_fermi_level_with_spin_orbit_per_eV_per_atom": 0.62, "dimensions_of_bonding": 3, "is_polar": false, "nearest_neighbours_Å": {"La–Te": 3.26}, "neighbours": {"La": "6 Te at 3.26 Å and 2 La at 4.01 Å [LaTe₆ octahedron, angles 86 to 94°]", "Te": "6 La at 3.26 Å"}, "lowest_mixture_of_other_formulas": [{"formula": "La5Te6", "space_group": "C2/m", "share_of_atoms": 0.611, "formation_energy_eV_per_atom": -1.848, "structure_is_from": "OQMD"}, {"formula": "La4Te3", "space_group": "I-43d", "share_of_atoms": 0.389, "formation_energy_eV_per_atom": -1.552, "structure_is_from": "Alexandria"}], "energy_above_that_mixture_meV_per_atom": -25}, "measured": ["Measured on LaTe (NaCl type, Fm-3m): Sommerfeld coefficient 2.62 mJ/(K²·mol of atoms) (separated from specific heat at medium temperatures).", "Measured on LaTe (NaCl type, Fm-3m): band gap 0 eV (a metal, no gap).", "Measured on LaTe (cubic, Fm-3m): density 6.68 g/cm³ (theoretical density).", "Measured on LaTe (Fm-3m): formation enthalpy -279.2 kJ/mol, or -1.447 eV/atom (298 K, Knudsen effusion mass spectrometry).", "Measured on LaTe (Fm-3m): formation enthalpy -279.2 kJ/mol (298 K, Knudsen effusion mass spectrometry).", "Measured on LaTe (Fm-3m): volume 33.32 Å³/atom (diffraction).", "Measured on LaTe (Fm-3m): volume 33.22 Å³/atom (diffraction).", "Measured on LaTe (Fm-3m): volume 32.91 Å³/atom (diffraction)."], "structure": {"cell": {"a": 4.458, "c": 8.017}, "sites": [["La", "2a", 0, 0, 0], ["Te", "2c", "1/3", "2/3", 0.25]], "relaxed_in": "r²SCAN+rVV10", "before_relaxation": {"source": "a calculated one from the Alexandria database", "space_group": "P6_3/mmc", "cell": {"a": 4.457, "c": 8.079}, "sites": [["La", "2a", 0, 0, 0], ["Te", "2c", "1/3", "2/3", 0.25]]}}, "notes_on_the_results": {"notes": ["Through its 6 Te, La shares faces with 2 La, edges with 6 La, and corners with 12 La (La–Te–La 134°).", "The crystal lies 85 meV per atom above another structure of this formula, a measured one (COD 4344351) in space group Fm-3m. That structure has a formation energy of −1.842 eV per atom and 33.8 Å³ per atom, and is listed with 2 atoms in its primitive cell. On its own mesh of k-points, that structure's gap is zero in r²SCAN+rVV10.", "The relaxed crystal is itself among the listed phases, one built by analogy with a form of TmTe.", "No lower state came from starting with parallel or opposed spins."], "on_the_method": {"known_error": "On compounds with a large volume per atom in our tests, it missed measured formation enthalpies by 0.06 eV per atom and volumes by 1.7% on average. Its competing phases and elements may have used any of our builds. Put on one zero, their energies agreed within 0.13 meV per atom in nine of ten, but about one magnetic run in fifty ended in another state."}}, "run_times": {"relaxation_and_ground_state": ["The learned potential PET-MAD, first guess at the structure, which DFT may not use (4 atoms): 17 s on 4 vCPUs (AMD EPYC).", "r²SCAN+rVV10 single point, 8 runs: from 5 s (4 atoms, 320 k-points, light settings) to 18 s (4 atoms, 320 k-points, spin-polarised, light settings) on 4 vCPUs, summing to 72 s.", "r²SCAN+rVV10 single point, 2 runs (8 atoms, 160 k-points, spin-polarised, light settings): 7 to 8 s each on 16 vCPUs (Intel Xeon).", "r²SCAN+rVV10 relaxation, 2 runs (4 atoms, 5 steps): 8 s (196 k-points) and 11 s (405 k-points) on 4 vCPUs (AMD EPYC).", "r²SCAN+rVV10 relaxation (4 atoms, 2,025 k-points, 5 steps): 9 s on 16 vCPUs (AMD EPYC).", "r²SCAN+rVV10 single point with band energies (4 atoms, 405 k-points, bands at 147 k-points): 6 s on 4 vCPUs (AMD EPYC).", "r²SCAN+rVV10 single point with density of states (4 atoms, 1,183 k-points): 7 s on 4 vCPUs (AMD EPYC).", "r²SCAN+rVV10+SOC single point with density of states (4 atoms, 1,183 k-points): 9 s on 16 vCPUs (Intel Xeon).", "Together these used 17 vCPU-minutes."]}}